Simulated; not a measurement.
{"formula": "ErCl3", "space_group": "C2/m", "property": "relaxed structure and ground state", "method": {"name": "optB88-vdW", "program": "VASP 6.6.1", "in_general": "The crystal is relaxed with density functional theory in VASP, a plane-wave PAW code, using optB88-vdW, a nonlocal van der Waals functional, with spin. DFT starts from a learned potential's guess (PET-MAD or PET-OMat) where that lies near the starting structure, and from the starting structure too where the guess goes far. A few collinear magnetic orders are tried wherever a moment survives, and the relaxation keeps the starting symmetry unless such an order lowers it. All this is at 0 K, for perfectly ordered crystals, without zero-point energy, spin–orbit coupling or a Hubbard U. VASP gives the energies, forces and stresses, and our own optimiser moves the atoms and the cell, with the stress corrected for the finite cutoff.", "caveats": ["Holding 4f in the core can leave false steps in formation energy against La and Lu, which keep it in the valence. We haven't measured them in optB88-vdW. A frozen 4f shell overstates the lanthanides' contraction. In our r²SCAN tests against measured cells, insulators' volumes were typically 2% too large with Pr or Nd and 1 to 2% too small with Dy to Tm, against 0.5% too large with Y, La or Lu.", "Our PAW files hold the 4f electrons of Er in the core, as those of a trivalent ion, so its 4f moments and levels are left out unless a method treats that shell by name."]}, "notes": ["Er is calculated as trivalent, with its 4f electrons held in the core, so their moment and levels are left out.", "Holding 4f in the core can leave false steps in formation energy against La and Lu, which keep it in the valence. We haven't measured them in optB88-vdW. A frozen 4f shell overstates the lanthanides' contraction. In our r²SCAN tests against measured cells, insulators' volumes were typically 2% too large with Pr or Nd and 1 to 2% too small with Dy to Tm, against 0.5% too large with Y, La or Lu."], "values": {"volume_Å3_per_atom": 29.16, "density_g_per_cm3": 3.9, "formation_energy_eV_per_atom": -2.547, "band_gap_eV": 4.6, "least_direct_gap_eV": 4.68, "magnetic_order_without_4f_moments": "none"}, "structure": {"cell": {"a": 6.763, "b": 11.673, "c": 6.325, "beta": 110.9}, "sites": [["Er", "4g", 0, 0.1663, 0], ["Cl", "4i", 0.2238, 0, 0.2529], ["Cl", "8j", 0.2416, 0.1766, 0.7551]], "relaxed_in": "optB88-vdW", "starting_structure": "a measured one from the Crystallography Open Database", "before_relaxation": {"space_group": "C2/m", "cell": {"a": 6.804, "b": 11.746, "c": 6.319, "beta": 110.85}, "sites": [["Er", "4g", 0, 0.1662, 0], ["Cl", "4i", 0.2199, 0, 0.2475], ["Cl", "8j", 0.2411, 0.1776, 0.7537]]}}, "measured": ["Measured at an unlisted temperature: a = 6.804 Å, b = 11.746 Å, c = 6.319 Å and β = 110.85° (European Physical Journal B, 2000; COD 6000034). The relaxed volume is 1.2% smaller. In the measured cell, the relaxed fractional coordinates put every atom within 0.04 Å of its measured place."], "notes_on_the_results": {"notes": ["Relaxed ErCl₃: space group C2/m, 8 atoms in the primitive cell, 29.16 Å³ per atom, 3.90 g/cm³", "Neighbours: Er has 6 Cl (4 at 2.62 and 2 at 2.63 Å) [ErCl₆ octahedron, angles 84 to 93°]. Cl1 has 2 Er at 2.62 Å (95° apart). Cl2 has 2 Er at 2.62 and 2.63 Å (96° apart). The shortest Er–Er distance is 3.88 Å.", "The strongest bonds, judged by their lengths, form layers, and the shortest contact between those is Cl–Cl at 3.68 Å.", "DFT ends in this structure both from the starting structure and from a learned potential's guess.", "Formation energy: −2.547 eV per atom, from hcp Er (space group P6_3/mmc) and Cl₂ molecules.", "Magnetism: no moments survive from a start with parallel spins. Er's 4f moment is left out, since its 4f electrons are held in the core.", "Band gap (optB88-vdW): 4.60 eV, indirect, from Γ to the zone-boundary point k = (0, 1, 0). The least direct gap is 4.68 eV, at the zone-boundary point k = (0, 1, 0). Here k is in the reciprocal axes of the conventional cell."]}, "run_times": {"this_calculation": ["VASP, optB88-vdW single point, 2 runs (8 atoms, 3×3×3 k-mesh, spin-polarised, light settings): 38 to 41 s each on 16 vCPUs (AMD EPYC).", "The learned potential PET-OMat, finite-difference Hessian to precondition DFT's relaxation, 4 runs (8 atoms): 8 to 12 s each on 4 vCPUs (AMD EPYC), summing to 40 s.", "VASP, optB88-vdW relaxation, 4 runs (8 atoms): from 97 s (20 k-points, 3 steps) to 4.8 min (3×3×3 k-mesh, 10 steps) on 16 vCPUs, summing to 11 min.", "VASP, optB88-vdW single point with band energies (8 atoms, 36 k-points, bands at 108 k-points): 80 s on 16 vCPUs (Intel Xeon).", "Together these used 3.8 vCPU-hours."]}}